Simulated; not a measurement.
{"material": "R-3m PtCoO₂(01-12) on P-6m2 MoP(10-11)", "family": "joints between two conductors", "design": {"substrate": "MoP", "film": "PtCoO2", "fit": 1}, "method": "One abrupt interface between two stoichiometric slabs in vacuum, at 0 K, with the film strained to the substrate. Indices are on the axes of each space group's standard setting. Each crystal was relaxed beforehand in r²SCAN+rVV10 in VASP. The learned potential PET-MAD ranked its faces and endings, and with D3 chose the arrangement, and but for magnetic metals and some other magnets set the film's thinning and inner displacements and each slab's far face, which DFT holds as they are. r²SCAN+rVV10 in our DFT code (PAW, 480 eV, dipole correction) relaxed up to 6 Å on each side of the interface, and the same atoms of each slab alone, for up to three pairs of endings. The values are those of the pair with the highest work of separation less the cost of its two cuts, which is the potential's less what the bare slabs gain in DFT.", "check_against_measurements": {"summary": "The works were compared with published values for 30 pairs. The 6 pairs of solid elements, whose values rest on estimated surface energies, were 0.27 J/m² off (root mean square), but the 24 of a metal on a carbide, nitride or boride, mostly measured as liquid drops and then raised by 28% (the median by which the solid metals' calculated surface energies exceed their liquids' measured surface tensions), were 1.3 J/m² too high on average, and their differences hardly beat predicting none (1.15 against 1.26 J/m²). The work functions of 41 faces, nearly all of elements, were 0.31 eV off, and 0.11 eV too low on average. Works between other compounds, and the distance, are unchecked. About a fifth of the library was added after this comparison: most of its magnets, ordered alloys and semimetals, every crystal of over 24 atoms, and those with Pr, Nd or a noble gas.", "properties": {"work of separation": {"bar": "missed, with an error in a change of 1.18 J/m², against a bar of 0.45 and 1.44 for predicting no change", "least_change_taken_as_resolved": "1.45 J/m²"}, "contact potential": {"bar": "missed, with an error in a change of 0.41 eV, against a bar of 0.30 and 0.82 for predicting no change", "least_change_taken_as_resolved": "0.45 eV"}}}, "warnings": ["Nothing tests how far the two crystals would react in time, or whether this interface could be grown. Other faces, endings or oxygen contents can give very different values."], "substrate": {"formula": "MoP", "space_group": "P-6m2", "lattice_lengths_A": [3.229, 3.229, 3.18], "face": "(10-11)", "cells_in_the_ending": 1, "outer_planes_before_relaxing": "Mo, P at 0.4 Å, Mo at 2.1 Å, P at 2.5 Å", "on_the_relaxed_bare_face": "each element's outermost atom lies at a depth of 0.0 Å for P and 0.0 Å for Mo", "bare_work_function_eV": 4.43}, "film": {"formula": "PtCoO2", "space_group": "R-3m", "lattice_lengths_A": [2.815, 2.815, 17.819], "face": "(01-12)", "cells_in_the_ending": 1, "outer_planes_before_relaxing": "O, PtCo at 0.5 Å, O at 1.1 Å, O at 2.4 Å", "on_the_relaxed_bare_face": "each element's outermost atom lies at a depth of 0.0 Å for O, 0.5 Å for Co and 0.5 Å for Pt", "note": "The lattice lengths are the unstrained crystal's, and the bare levels the strained film's.", "bare_work_function_eV": 4.96}, "fit": "3 cells of PtCoO₂(01-12) on 4 of MoP(10-11), with [01-1-1] along [1-210], in 54.7 Å² and 108 atoms; the film is strained by +4.9% and +0.3% in the plane and −1.8% along its normal", "values": {"work_of_separation_J_per_m2": 2.78, "shortest_distance_across_A": 2.06, "contact_potential_eV": 0.53}, "standard_errors": {}, "definitions": {"work_of_separation_J_per_m2": "The energy to part the interface into two relaxed slabs, with the film still strained.", "shortest_distance_across_A": "The shortest distance between an atom of the substrate and one of the film.", "contact_potential_eV": "The film's work function less the substrate's, on the bare faces that join."}, "search": ["the learned potential PET-MAD, with D3's dispersion, relaxed 32 placings, and has a work of separation of 2.80 J/m² for this one", "MoP ends, before relaxing and in one cell of its face, in Mo, P at 0.4 Å, Mo at 2.1 Å, P at 2.5 Å", "PtCoO₂ ends, before relaxing and in one cell of its face, in O, PtCo at 0.5 Å, O at 1.1 Å, O at 2.4 Å"], "other_endings": [], "bonding": "shortest distance across 2.06 Å (O–Mo, the film's atom first); contacts within 1.17 times their covalent radii and 0.7 Å of both atoms' shortest: O–Mo 5.5 per nm² at 2.06–2.26 Å, Co–Mo 5.5 per nm² at 2.43–2.87 Å, Co–P 3.7 per nm² at 2.51–2.61 Å, Pt–P 1.8 per nm² at 2.52 Å, Pt–Mo 7.3 per nm² at 2.61–3.15 Å", "structure": {"cell_A": [[-6.458, 0.0, 0.0], [0.0, -8.469, 0.0], [0.0, 0.0, 35.84]], "symbols": "P Mo P Mo P Mo P Mo P Mo P Mo P Mo P Mo P Mo P Mo P Mo P Mo P Mo P Mo P Mo P Mo P Mo P Mo P Mo P Mo P Mo P Mo P Mo P Mo O Co Pt O O Co Pt O O Co Pt O O Co Pt O O Co Pt O O Co Pt O O Co Pt O O Co Pt O O Co Pt O O Co Pt O O Co Pt O O Co Pt O O Co Pt O O Co Pt O O Co Pt O", "substrate_atoms": 48, "positions_from_the_learned_potential_A": [[-1.62, -3.06, 6.6], [-1.62, -0.62, 7.11], [-3.23, -1.26, 8.74], [-1.62, -3.1, 9.1], [-3.23, -3.7, 10.83], [-3.23, -1.28, 11.19], [-1.62, -1.88, 12.95], [-3.25, -3.69, 13.26], [-3.22, -0.06, 15.03], [-1.61, -1.88, 15.4], [-3.15, -2.48, 17.35], [-4.72, -4.31, 17.4], [-0.0, -7.3, 6.6], [-0.0, -4.85, 7.11], [-1.62, -5.5, 8.74], [-0.0, -7.33, 9.1], [-1.62, -7.93, 10.83], [-1.62, -5.51, 11.19], [-6.45, -6.12, 12.94], [-1.61, -7.92, 13.28], [-1.61, -4.3, 14.97], [-0.0, -6.12, 15.37], [-1.74, -6.7, 17.12], [-3.27, -0.06, 17.39], [-4.85, -3.06, 6.6], [-4.85, -0.62, 7.11], [-0.0, -1.26, 8.74], [-4.85, -3.1, 9.1], [-0.0, -3.7, 10.83], [-0.0, -1.28, 11.19], [-4.85, -1.87, 12.94], [-6.45, -3.69, 13.27], [-6.45, -0.07, 15.04], [-4.81, -1.87, 15.37], [-6.33, -2.54, 17.11], [-1.56, -4.32, 17.35], [-3.23, -7.3, 6.6], [-3.23, -4.85, 7.11], [-4.85, -5.5, 8.74], [-3.23, -7.33, 9.1], [-4.85, -7.93, 10.83], [-4.84, -5.51, 11.19], [-3.23, -6.12, 12.92], [-4.84, -7.92, 13.28], [-4.84, -4.3, 15.05], [-3.26, -6.11, 15.34], [-4.9, -6.75, 17.24], [-0.15, -0.1, 17.45], [-1.53, -4.46, 29.24], [-2.66, -3.05, 28.8], [-6.05, -4.45, 28.76], [-3.99, -4.46, 28.44], [-2.35, -3.05, 27.0], [-3.56, -4.46, 26.57], [-0.32, -3.05, 26.51], [-4.76, -3.05, 26.08], [-3.09, -4.46, 24.73], [-4.3, -3.05, 24.25], [-1.07, -4.46, 24.25], [-5.51, -4.46, 23.77], [-3.86, -3.06, 22.41], [-5.09, -4.46, 21.93], [-1.84, -3.05, 21.97], [-6.3, -3.04, 21.48], [-4.67, -4.46, 20.04], [-5.88, -3.05, 19.57], [-2.65, -4.5, 19.71], [-0.65, -4.51, 19.18], [-1.53, -7.28, 29.24], [-2.66, -5.87, 28.8], [-6.05, -7.28, 28.76], [-3.99, -7.28, 28.44], [-2.35, -5.87, 27.0], [-3.56, -7.28, 26.57], [-0.32, -5.87, 26.51], [-4.76, -5.87, 26.08], [-3.09, -7.28, 24.73], [-4.3, -5.87, 24.25], [-1.07, -7.28, 24.25], [-5.51, -7.28, 23.79], [-3.85, -5.86, 22.42], [-5.06, -7.28, 21.96], [-1.83, -5.87, 21.98], [-6.29, -5.88, 21.47], [-4.56, -7.27, 20.12], [-5.8, -5.9, 19.56], [-2.55, -7.29, 19.69], [-0.49, -7.38, 19.21], [-1.53, -1.63, 29.24], [-2.66, -0.22, 28.8], [-6.05, -1.63, 28.76], [-3.99, -1.63, 28.44], [-2.35, -0.22, 27.0], [-3.56, -1.64, 26.57], [-0.32, -0.22, 26.51], [-4.76, -0.22, 26.08], [-3.09, -1.64, 24.73], [-4.3, -0.22, 24.25], [-1.07, -1.63, 24.25], [-5.51, -1.64, 23.79], [-3.85, -0.23, 22.42], [-5.07, -1.66, 21.95], [-1.83, -0.24, 21.99], [-6.27, -0.23, 21.57], [-4.62, -1.69, 20.09], [-5.76, -0.24, 19.72], [-2.6, -1.64, 19.64], [-0.58, -1.51, 19.2]], "relaxed_positions_A": [[-1.62, -3.06, 6.6], [-1.62, -0.62, 7.11], [-3.23, -1.26, 8.74], [-1.62, -3.1, 9.1], [-3.23, -3.7, 10.83], [-3.23, -1.28, 11.19], [-1.62, -1.85, 12.96], [-3.25, -3.66, 13.27], [-3.22, -0.01, 15.03], [-1.62, -1.82, 15.42], [-3.18, -2.42, 17.35], [-4.74, -4.27, 17.42], [-0.0, -7.3, 6.6], [-0.0, -4.85, 7.11], [-1.62, -5.5, 8.74], [-0.0, -7.33, 9.1], [-1.62, -7.93, 10.83], [-1.62, -5.51, 11.19], [-6.45, -6.09, 12.94], [-1.61, -7.9, 13.29], [-1.63, -4.26, 14.97], [-0.0, -6.06, 15.39], [-1.72, -6.64, 17.07], [-3.25, 0.02, 17.42], [-4.85, -3.06, 6.6], [-4.85, -0.62, 7.11], [-0.0, -1.26, 8.74], [-4.85, -3.1, 9.1], [-0.0, -3.7, 10.83], [-0.0, -1.28, 11.19], [-4.85, -1.85, 12.95], [-6.46, -3.66, 13.28], [-6.45, -0.02, 15.04], [-4.8, -1.82, 15.4], [-6.34, -2.51, 17.13], [-1.59, -4.26, 17.37], [-3.23, -7.3, 6.6], [-3.23, -4.85, 7.11], [-4.85, -5.5, 8.74], [-3.23, -7.33, 9.1], [-4.85, -7.93, 10.83], [-4.84, -5.51, 11.19], [-3.23, -6.1, 12.92], [-4.84, -7.9, 13.28], [-4.84, -4.23, 15.04], [-3.27, -6.07, 15.34], [-4.91, -6.7, 17.25], [-0.17, -0.05, 17.46], [-1.55, -4.44, 29.25], [-2.69, -3.03, 28.81], [-6.07, -4.44, 28.77], [-4.01, -4.45, 28.45], [-2.37, -3.03, 27.01], [-3.58, -4.45, 26.57], [-0.35, -3.03, 26.51], [-4.79, -3.03, 26.08], [-3.12, -4.45, 24.74], [-4.32, -3.04, 24.26], [-1.09, -4.45, 24.26], [-5.54, -4.45, 23.79], [-3.87, -3.04, 22.43], [-5.1, -4.44, 21.94], [-1.84, -3.03, 21.98], [-6.31, -3.03, 21.49], [-4.67, -4.44, 20.07], [-5.86, -3.02, 19.55], [-2.63, -4.51, 19.75], [-0.63, -4.49, 19.19], [-1.55, -7.27, 29.25], [-2.69, -5.86, 28.81], [-6.07, -7.26, 28.77], [-4.01, -7.27, 28.45], [-2.37, -5.86, 27.01], [-3.58, -7.27, 26.57], [-0.35, -5.86, 26.51], [-4.79, -5.86, 26.08], [-3.12, -7.27, 24.74], [-4.32, -5.86, 24.26], [-1.09, -7.27, 24.26], [-5.54, -7.27, 23.8], [-3.85, -5.85, 22.44], [-5.07, -7.26, 21.97], [-1.82, -5.86, 22.02], [-6.29, -5.87, 21.49], [-4.55, -7.24, 20.16], [-5.8, -5.87, 19.55], [-2.53, -7.27, 19.75], [-0.5, -7.35, 19.21], [-1.55, -1.62, 29.25], [-2.69, -0.21, 28.81], [-6.07, -1.62, 28.77], [-4.01, -1.62, 28.45], [-2.37, -0.21, 27.01], [-3.58, -1.62, 26.57], [-0.35, -0.21, 26.51], [-4.79, -0.21, 26.08], [-3.12, -1.62, 24.74], [-4.32, -0.21, 24.26], [-1.09, -1.62, 24.26], [-5.54, -1.63, 23.8], [-3.85, -0.22, 22.44], [-5.08, -1.64, 21.96], [-1.83, -0.22, 22.0], [-6.28, -0.21, 21.57], [-4.61, -1.67, 20.11], [-5.73, -0.21, 19.72], [-2.58, -1.6, 19.66], [-0.58, -1.46, 19.18]], "largest_force_eV_per_A": 0.061}, "run_times": ["structure search with the learned potential PET-MAD and D3 (108 atoms): 204 s on 16 vCPUs (AMD EPYC).", "r²SCAN+rVV10 relaxation of a slab in our DFT code, 3 runs (48 to 108 atoms): 62 to 368 s each on 16 vCPUs (Intel Xeon).", "r²SCAN+rVV10 single point of a slab in our DFT code, 3 runs (48 to 108 atoms): 56 to 289 s each on 16 vCPUs (Intel Xeon)."]}